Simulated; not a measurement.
{"formula": "SrScPt2Zn", "space_group": "I-4m2", "property": "relaxed structure and formation energy", "method": {"name": "r²SCAN", "program": "our DFT code", "known_error": "On alloys and other crystals with few anions or none in our tests, it missed measured formation enthalpies by 0.05 eV per atom and volumes by 1.5% on average. Its competing phases and elements may have used any of our builds. Put on one zero, their energies agreed within 0.13 meV per atom in nine of ten, but about one magnetic run in fifty ended in another state."}, "notes": ["A learned potential took the relaxation's first steps, and DFT finished it. No distortion of lower symmetry was looked for, except any that an order of spins or orbitals brings, so the crystal may be unstable against one.", "The values with spin–orbit coupling rest on a further run, with no atom moved. All the others leave it out. In our tests on six compounds, our DFT code and VASP differed by 0.01 eV per atom on average in the coupling's effect on the formation energy.", "The hull is built from a list of measured and predicted phases of these elements, in the same method. Most of those were relaxed by a learned potential and then loosely by DFT, which in a few left the potential's cell as it was.", "In our tests the cohesive energies of 22 transition metals missed by 0.4 eV per atom on average, and a compound carries its elements' errors in proportion.", "The states at the Fermi level are averaged over about 0.1 eV.", "Our list of phases has no other structure of this formula, so none was compared."], "values": {"formation_energy_eV_per_atom": -0.962, "energy_above_hull_meV_per_atom": 33, "cohesive_energy_eV_per_atom": 4.69, "band_gap_eV": 0.0, "states_at_fermi_level_per_eV_per_atom": 0.43, "unenhanced_sommerfeld_coefficient_mJ_per_K2_per_mol_of_atoms": 1.01, "density_g_per_cm3": 9.22, "volume_Å3_per_atom": 21.19, "magnetic_order": "none", "formation_energy_with_spin_orbit_eV_per_atom": -0.936, "band_gap_with_spin_orbit_eV": 0.0, "states_at_fermi_level_with_spin_orbit_per_eV_per_atom": 0.45, "dimensions_of_bonding": 3, "is_polar": false, "nearest_neighbours_Å": {"Pt–Zn": 2.67, "Sc–Pt": 2.67, "Sr–Pt": 3.27}, "neighbours": {"Sr": "8 Pt at 3.27 Å, 4 Sc at 3.65 Å and 4 Zn at 3.65 Å", "Sc": "4 Pt at 2.67 Å, 4 Zn at 2.98 Å and 4 Sr at 3.65 Å [distorted cuboctahedron]", "Pt": "2 Sc at 2.67 Å, 2 Zn at 2.67 Å, 1 Pt at 2.70 Å and 4 Sr at 3.27 Å", "Zn": "4 Pt at 2.67 Å, 4 Sc at 2.98 Å and 4 Sr at 3.65 Å [distorted cuboctahedron]"}, "lowest_mixture_of_other_formulas": [{"formula": "SrPtZn", "space_group": "P6_3/mmc", "share_of_atoms": 0.6, "formation_energy_eV_per_atom": -0.778, "structure_is_from": "Alexandria"}, {"formula": "ScPt", "space_group": "Cmcm", "share_of_atoms": 0.4, "formation_energy_eV_per_atom": -1.32, "structure_is_from": "OQMD"}], "energy_above_that_mixture_meV_per_atom": 33}, "structure": {"cell": {"a": 4.211, "c": 11.95}, "sites": [["Sr", "2a", 0, 0, 0], ["Sc", "2c", 0, 0.5, 0.25], ["Pt", "4e", 0, 0, 0.387], ["Zn", "2d", 0, 0.5, 0.75]], "relaxed_in": "r²SCAN", "before_relaxation": {"source": "a calculated one from the Alexandria database", "space_group": "I-4m2", "cell": {"a": 4.245, "c": 12.027}, "sites": [["Sr", "2a", 0, 0, 0], ["Sc", "2c", 0, 0.5, 0.25], ["Pt", "4e", 0, 0, 0.387], ["Zn", "2d", 0, 0.5, 0.75]]}}, "notes_on_the_results": {"notes": ["The formation energy is relative to fcc Sr (ferromagnetic in r²SCAN, unlike the real metal; the moments lower that metal by about 8 meV per Sr atom), hcp Sc (ferromagnetic in r²SCAN, unlike the real metal; the moments lower that metal by about 40 meV per Sc atom), fcc Pt and hcp Zn.", "The ScPt in the mixture lies 15 meV per atom below a measured form, which is in space group Pm-3m (COD 1523662).", "No lower state came from starting with parallel or opposed spins."]}, "run_times": {"relaxation_and_ground_state": ["The learned potential PET-MAD, first guess at the structure, which DFT may not use (5 atoms): 14 s on 4 vCPUs (AMD EPYC).", "Our DFT code, r²SCAN single point, 8 runs: from 6 s (5 atoms, 288 k-points, light settings) to 21 s (10 atoms, 144 k-points, spin-polarised, light settings) on 4 vCPUs (AMD EPYC), summing to 1.7 min.", "Our DFT code, r²SCAN single point (10 atoms, 144 k-points, spin-polarised, light settings): 13 s on 16 vCPUs (AMD EPYC).", "Our DFT code, r²SCAN relaxation (5 atoms, 400 k-points, 5 steps): 14 s on 4 vCPUs (AMD EPYC).", "Our DFT code, r²SCAN single point with band energies (5 atoms, 400 k-points, bands at 184 k-points): 17 s on 4 vCPUs (AMD EPYC).", "Our DFT code, r²SCAN single point with density of states (5 atoms, 243 k-points, 1,944-point k-mesh for the density of states): 15 s on 4 vCPUs (AMD EPYC).", "Our DFT code, r²SCAN+SOC single point with density of states (5 atoms, 243 k-points, 1,944-point k-mesh for the density of states): 17 s on 16 vCPUs (AMD EPYC).", "Together these used 19 vCPU-minutes."]}}